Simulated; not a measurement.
{"formula": "Tl2SeO4", "space_group": "Pnma", "property": "Bader charges", "method": {"name": "r²SCAN, with Bader's analysis of the density", "program": "our DFT code", "known_error": "In our tests on over 100 crystals, our DFT code's and VASP's mean charges of an element differed by 0.01 e in the median, and by about 0.3 e at most, in perchlorates, where our DFT code's match a calculation with all the electrons."}, "notes": ["A Bader charge is not an oxidation state: in a salt it's usually smaller, and in an alloy it also counts how the atoms share the space.", "Our own script averages the atoms' charges, and gives any maximum of the density on a bond between two like atoms of a non-metal or metalloid to those atoms.", "The values leave out spin–orbit coupling.", "The remaining notes are on the crystal's structure and ground state.", "The gap in r²SCAN is typically 20 to 30% too narrow, by our tests.", "With spin–orbit coupling a gap in r²SCAN is usually too narrow, so it needn't be nearer the real one than the gap without."], "caution": "The crystal's structure or ground state is in some doubt; see the notes after the results.", "values": {"mean_charges_e": {"Tl": 0.84, "Se": 2.91, "O": -1.15}, "mean_basin_volumes_Å3": {"Tl": 29.0, "Se": 8.3, "O": 16.5}}, "structure": {"cell": {"a": 8.008, "b": 5.874, "c": 11.257}, "sites": [["Tl", "4c", 0.0153, 0.25, 0.2226], ["Tl", "4c", 0.3252, 0.25, 0.9186], ["Se", "4c", 0.2933, 0.25, 0.5712], ["O", "4c", 0.2537, 0.25, 0.4265], ["O", "4c", 0.4953, 0.25, 0.5982], ["O", "8d", 0.2077, 0.0176, 0.6277]], "relaxed_in": "r²SCAN", "starting_structure": "a measured one from the Crystallography Open Database"}, "ground_state": {"method": "r²SCAN", "program": "our DFT code", "energy_above_hull_meV_per_atom": 0, "magnetic_order": "none"}, "notes_on_the_results": {"notes": ["The remaining notes are on the crystal's structure and ground state.", "The ground state's band edges weren't searched for again with spin–orbit coupling, so its gap with that may be too wide."]}, "run_times": {"this_property": ["Our DFT code, r²SCAN single point with Bader charges (28 atoms, 80 k-points): 14 s on 16 vCPUs (AMD EPYC)."]}}